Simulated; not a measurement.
{"formula": "Ba3Au2Zn4", "space_group": "C2/m", "property": "orbital make-up of the electronic states", "method": {"name": "r²SCAN, with Löwdin's projections of the states", "program": "our DFT code", "known_error": "In our tests on 61 crystals, our DFT code and VASP agreed within 0.05 eV on a centre and 1 point on a share nine times in ten, but another choice of orbitals often changes a share by 10 to 60% of itself, and typically moves a centre by 0.1 eV, or by 0.3 for an early metal's d and 0.7 for a metal's p."}, "notes": ["Our DFT code projects the states on free atoms' orbitals, made orthogonal by Löwdin's method, and our own script averages over energy, so counts and shares are approximate.", "A shell's centre is the mean energy of the middle 80% of its filled states, over all its element's atoms, and its marks are the means around their 10% and 90% points. Its count includes its share of the bonds, so a formally empty shell has one too.", "In our tests against measurement (in arXiv:1505.05245 and arXiv:2007.11150), r²SCAN put the d states of Zn and Cd 1.6 to 3.2 eV too high.", "Energies are from the Fermi level, and states are counted down to −12 eV, or −17 for Ba 5p and Zn 3d. A shell may have gaps between its marks, so its centre is a mean and needn't be a level. Weight in a distant band can pull a mark far out, and the centre too.", "Densities of states are of both spins, and are converged to about 5%, except beside narrow peaks and in dips. Those at the Fermi level are averaged over about 0.1 eV, so beside a steep edge they take in its tail.", "The empty d shell of Ba is projected on for the shares, and not for the counts.", "The d shell of Ba is wide enough to take in part of the neighbours' states, so its weight at the Fermi level can be too high.", "These states are calculated without spin–orbit coupling, which would split Au 5d and Ba 5p."], "caution": "Some of these results are doubtful; see the notes after them.", "structure": {"cell": {"a": 12.127, "b": 4.627, "c": 9.162, "beta": 101.49}, "sites": [["Ba", "2a", 0, 0, 0], ["Ba", "4i", 0.331, 0, 0.3358], ["Au", "4i", 0.3891, 0, 0.7237], ["Zn", "4i", 0.0522, 0, 0.3865], ["Zn", "4i", 0.2746, 0, 0.946]], "relaxed_in": "r²SCAN", "starting_structure": "a calculated one from the Alexandria database"}, "values": {"filled_shells": {"Ba 5p": {"electrons_per_atom": 6.0, "centre_eV": -13.99, "lower_mark_eV": -14.2, "upper_mark_eV": -13.8}, "Au 5d": {"electrons_per_atom": 9.8, "centre_eV": -4.65, "lower_mark_eV": -5.4, "upper_mark_eV": -4.2}, "Zn 3d": {"electrons_per_atom": 10.0, "centre_eV": -7.48, "lower_mark_eV": -7.7, "upper_mark_eV": -7.2}}, "states_at_the_fermi_level_per_eV_per_atom": 0.6, "mean_states_per_eV_per_atom_in_ranges_from_the_fermi_level": {"−1.5 to 0 eV": 0.41, "−0.3 to 0 eV": 0.67, "0 to 0.3 eV": 0.6, "0 to 1.5 eV": 0.81}, "shares_at_the_fermi_level_percent": {"Ba 5d": 47, "Au 5d": 2, "the rest": 51}, "states_at_the_fermi_level_per_eV_per_atom_of_its_element": {"Ba 5d": 0.85, "Au 5d": 0.042, "Zn 3d": 0.005}}, "ground_state": {"method": "r²SCAN", "program": "our DFT code", "energy_above_hull_meV_per_atom": 31, "magnetic_order": "none"}, "notes_on_the_results": {"notes": ["Within 1.5 eV of the Fermi level the density of states, per eV and atom and averaged over about 0.1 eV, is highest (1.29) at +0.85 eV. It stays above half of that from +0.28 to +1.23 eV. Within 1.5 eV of the Fermi level it is lowest (0.19) at −1.10 eV.", "The rest of the states lies in shells that aren't named, such as most elements' outer s, or in no orbital, as between the atoms. At the Fermi level it is so large that the named shells are a poor description. Most metals' empty p shells aren't projected on, so their neighbours' counts and shares take in part of that weight."]}, "run_times": {"this_property": ["Our DFT code, r²SCAN single point with density of states, 2 runs (9 atoms, 256 k-points, 1,800-point k-mesh for the density of states): 54 to 56 s each on 16 vCPUs (AMD EPYC).", "Of these, the runs added for the analysis of the shells (methods run: r²SCAN) used 14 vCPU-minutes.", "Of these, the runs added for the analysis of the Fermi level (methods run: r²SCAN) used 15 vCPU-minutes.", "A calculation may also rest on runs that weren't added for it."]}}